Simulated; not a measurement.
{"formula": "Fe11InO16", "space_group": "Cmcm", "property": "relaxed structure and formation energy", "method": {"name": "r²SCAN+U (U = 2.5 eV on Fe)", "program": "dft", "known_error": "On oxides and halides with a U in our tests, it missed measured formation enthalpies by 0.03 eV per atom and volumes by 1% on average. Its competing phases and elements may have used any of our builds. Put on one zero, their energies agreed within 0.13 meV per atom in nine of ten, but about one magnetic run in fifty ended in another state."}, "notes": ["A learned potential took the relaxation's first steps, and DFT finished it. No distortion of lower symmetry was looked for, except any that an order of spins or orbitals brings, so the crystal may be unstable against one.", "The hull is built from a list of measured and predicted phases of these elements, in the same method. Most of those were relaxed by a learned potential and then loosely by DFT, which in a few left the potential's cell as it was.", "The energies of the metals with a U, and of O₂, F₂ and Cl₂, each have a shift that is fitted to measured formation enthalpies.", "A label such as Fe1 counts that element's sites, in the structure's order.", "The formation energy is relative to Fe's fitted energy, tetragonal In and O₂'s fitted energy.", "In our tests on oxides, the gap in r²SCAN with a U missed measured ones by 0.5 eV on average, and was about as often too wide as too narrow.", "r²SCAN+U can choose the wrong magnetic order, or give one to a crystal that really has none."], "caution": "Some of these results are doubtful; see the notes after them.", "structure": {"cell": {"a": 11.978, "b": 17.108, "c": 6.016}, "sites": [["Fe", "4a", 0, 0, 0], ["Fe", "4b", 0, 0.5, 0], ["Fe", "4c", 0, 0.189, 0.25], ["Fe", "8d", 0.25, 0.25, 0], ["Fe", "8g", 0.1329, 0.3725, 0.25], ["Fe", "8g", 0.1178, 0.8786, 0.25], ["Fe", "8g", 0.2495, 0.0606, 0.25], ["In", "4c", 0, 0.6884, 0.25], ["O", "8f", 0, 0.1258, 0.5058], ["O", "8f", 0, 0.3837, 0.0259], ["O", "8g", 0.1157, 0.4984, 0.25], ["O", "8g", 0.1231, 0.996, 0.25], ["O", "8g", 0.1232, 0.2576, 0.25], ["O", "8g", 0.1375, 0.7591, 0.25], ["O", "16h", 0.2542, 0.1227, 0.5102]], "relaxed_in": "r²SCAN+U (U = 2.5 eV on Fe)", "before_relaxation": {"source": "a calculated one from the Materials Project", "space_group": "Cmcm", "cell": {"a": 12.273, "b": 17.073, "c": 6.109}, "sites": [["Fe", "4a", 0, 0, 0], ["Fe", "4b", 0, 0.5, 0], ["Fe", "4c", 0, 0.1859, 0.25], ["Fe", "8d", 0.25, 0.25, 0], ["Fe", "8g", 0.1267, 0.3748, 0.25], ["Fe", "8g", 0.1265, 0.8789, 0.25], ["Fe", "8g", 0.25, 0.0626, 0.25], ["In", "4c", 0, 0.6869, 0.25], ["O", "8f", 0, 0.1214, 0.5201], ["O", "8f", 0, 0.3849, 0.0173], ["O", "8g", 0.1167, 0.5018, 0.25], ["O", "8g", 0.1239, 0.9958, 0.25], ["O", "8g", 0.1276, 0.2516, 0.25], ["O", "8g", 0.1366, 0.7596, 0.25], ["O", "16h", 0.2465, 0.1276, 0.509]]}}, "values": {"formation_energy_eV_per_atom": -1.656, "energy_above_hull_meV_per_atom": 12, "band_gap_eV": 0.51, "density_g_per_cm3": 5.31, "volume_Å3_per_atom": 11.01, "magnetic_order": "ferrimagnetic", "kind_of_order_is_decided_in_this_method": true, "net_moment_μB_per_formula_unit": 21.0, "dimensions_of_bonding": 3, "is_polar": false, "nearest_neighbours_Å": {"Fe–O": 1.87, "In–O": 2.04}, "neighbours": {"Fe1 and Fe4": "6 O at 2.03 to 2.18 Å [FeO₆ octahedron, angles 84 to 96°]", "Fe2 and Fe5": "6 O at 1.97 to 2.16 Å [FeO₆ octahedron, angles 80 to 95°]", "Fe3 and Fe7": "4 O at 1.87 to 1.93 Å [FeO₄ tetrahedron, angles 103 to 112°]", "Fe6": "6 O at 2.01 to 2.18 Å [FeO₆ octahedron, angles 83 to 93°]", "In": "4 O (2 at 2.04 and 2 at 2.07 Å) [InO₄ tetrahedron]", "O1, O3, O4 and O5": "4 Fe at 1.87 to 2.16 Å", "O2": "3 Fe (1 at 2.00 and 2 at 2.10 Å) and 1 In at 2.07 Å", "O6": "3 Fe (2 at 2.03 and 1 at 2.06 Å) and 1 In at 2.04 Å", "O7": "4 Fe (1 at 1.89, 1 at 1.98 and 2 at 2.18 Å)"}, "shortest_distances_of_other_pairs_Å": {"Fe–Fe": 2.82, "Fe–In": 3.51}, "lowest_mixture_of_other_formulas": [{"formula": "Fe3O4", "space_group": "Imma", "share_of_atoms": 0.906, "formation_energy_eV_per_atom": -1.65, "structure_is_from": "the Materials Project"}, {"formula": "In2O3", "space_group": "Ia-3", "share_of_atoms": 0.089, "formation_energy_eV_per_atom": -1.94, "structure_is_from": "the Materials Project"}, {"formula": "Fe", "share_of_atoms": 0.004}], "energy_above_that_mixture_meV_per_atom": 12}, "notes_on_the_results": {"notes": ["Through its 4 to 6 O, each Fe shares edges with 0 to 6 Fe, and corners with 4 to 12 Fe (Fe–O–Fe 118 to 132°) and 0 to 2 In. Through its 4 O, In shares corners with 12 Fe.", "No other structure of this formula was found to lie lower.", "The lowest calculated mixture of competing phases rests on the fitted energy of Fe, with which that metal's compounds are usually off by 0.1 eV for each of its atoms, and seldom by over 0.3. Alloys and other metal-rich compounds of Fe are left out in r²SCAN+U, and one of them might lower the mixture.", "Occupations of the d shells' natural orbitals, out of 1 for each spin, with U = 2.5 eV on Fe: Fe1, majority 1.00 × 2, 0.99, 0.98 × 2 and minority 0.95, 0.14, 0.11, 0.04 × 2; Fe2, majority 1.00 × 3, 0.99 × 2 and minority 0.27 × 2, 0.09, 0.08 × 2; Fe3, majority 0.99 × 5 and minority 0.22 × 2, 0.21, 0.13 × 2; Fe4, majority 1.00 × 3, 0.99 × 2 and minority 0.89, 0.15, 0.10, 0.04 × 2. Other sites are left out.", "The electrons with a U may settle in several states, and this is the lowest that a search found in this cell.", "Whether the band gap is direct is left open, since the calculated cell is nearly 4 copies of a smaller one, whose bands it folds together."]}, "run_times": {"relaxation_and_ground_state": ["The learned potential PET-OMat, first guess at the structure, which DFT may not use (56 atoms): 16 s on 4 vCPUs (AMD EPYC).", "r²SCAN+U single point, 42 runs (spin-polarised): from 22 s (56 atoms, 12 k-points, light settings) to 5.7 min (56 atoms, 16 k-points, light settings) on 16 vCPUs (Intel Xeon), summing to 1.9 h.", "r²SCAN+U single point (56 atoms, 16 k-points, light settings): 35 s on 4 vCPUs (Intel Xeon).", "r²SCAN+U single point (56 atoms, 16 k-points, spin-polarised, light settings): 90 s on 32 vCPUs (Intel Xeon).", "r²SCAN+U search for the lowest filling of the orbitals (56 atoms, 9 k-points, spin-polarised, light settings): 81 min on 16 vCPUs (Intel Xeon).", "r²SCAN+U search for the lowest filling of the orbitals (56 atoms, 9 k-points, spin-polarised, light settings): 72 s on 4 vCPUs (AMD EPYC).", "r²SCAN+U relaxation, 4 runs (56 atoms, spin-polarised): from 6.8 min (32 k-points, 8 steps) to 19 min (32 k-points, 18 steps) on 16 vCPUs (Intel Xeon), summing to 41 min.", "r²SCAN+U single point, 54 runs (spin-polarised): from 77 s (56 atoms, 16 k-points, light settings) to 21 min (112 atoms, 8 k-points, light settings) on 16 vCPUs (Intel Xeon), summing to 4.0 h.", "r²SCAN+U relaxation, 2 runs (56 atoms, 32 k-points, spin-polarised): 40 min (8 steps) and 87 min (10 steps) on 16 vCPUs (Intel Xeon).", "r²SCAN+U single point with band energies, 2 runs (56 atoms, 72 k-points, spin-polarised): 99 s (bands at 34 k-points) and 2.6 min (bands at 81 k-points) on 16 vCPUs (Intel Xeon).", "Together these used 163 vCPU-hours."]}}